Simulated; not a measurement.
{"formula": "CeSe2I2", "space_group": "C2/m", "property": "orbital make-up of the electronic states", "method": {"name": "r²SCAN+rVV10, with Löwdin's projections of the states", "program": "our DFT code", "known_error": "In our tests on 61 crystals, our DFT code and VASP agreed within 0.05 eV on a centre and 1 point on a share nine times in ten, but another choice of orbitals often changes a share by 10 to 60% of itself, and typically moves a centre by 0.1 eV, or by 0.3 for an early metal's d and 0.7 for a metal's p."}, "notes": ["Our DFT code projects the states on free atoms' orbitals, made orthogonal by Löwdin's method, and our own script averages over energy, so counts and shares are approximate.", "A shell's centre is the mean energy of the middle 80% of its filled states, over all its element's atoms, and its marks are the means around their 10% and 90% points. Its count includes its share of the bonds, so a formally empty shell has one too.", "Energies are from the valence-band top, and states are counted down to −12 eV, or −17 for Ce 5d, Se 4p and I 5p. A shell may have gaps between its marks, so its centre is a mean and needn't be a level. Weight in a distant band can pull a mark far out, and the centre too.", "The shares of the highest filled and the lowest empty state are means over any states that are degenerate with them. Those within 0.3 eV can differ, since a flatter band nearby can outweigh that state.", "The rest of the states lies in shells that aren't named, such as most elements' outer s, or in no orbital, as between the atoms. Most metals' empty p shells aren't projected on, so their neighbours' counts and shares take in part of that weight.", "The d shell of Ce is wide enough to take in part of the neighbours' states, so its weight in the filled states can be too high.", "These states are calculated without spin–orbit coupling, which would split Ce 4f, I 5p and Se 4p.", "The remaining notes are on the crystal's structure and ground state.", "r²SCAN leaves the 4f electron of trivalent Ce at the Fermi level, which can make an insulator a metal. A partly filled 4f shell has several states in r²SCAN, and a calculation can end in one that is up to 0.1 eV per atom above the lowest."], "caution": "The crystal's structure or ground state is in some doubt; see the notes after the results.", "structure": {"cell": {"a": 7.579, "b": 13.491, "c": 7.623, "beta": 111.33}, "sites": [["Ce", "4g", 0, 0.1437, 0], ["Se", "4i", 0.1276, 0, 0.3101], ["Se", "4i", 0.3102, 0, 0.1234], ["I", "8j", 0.2617, 0.3059, 0.2547]], "relaxed_in": "r²SCAN+rVV10", "starting_structure": "a calculated one from the Alexandria database"}, "values": {"filled_shells": {"Ce 5d": {"electrons_per_atom": 2.2, "centre_eV": null, "lower_mark_eV": null, "upper_mark_eV": -0.7}, "Ce 4f": {"electrons_per_atom": 1.1, "centre_eV": -0.71, "lower_mark_eV": -2.0, "upper_mark_eV": -0.1}, "Se 4p": {"electrons_per_atom": 4.1, "centre_eV": -2.31, "lower_mark_eV": -4.3, "upper_mark_eV": -0.3}, "I 5p": {"electrons_per_atom": 5.2, "centre_eV": -1.78, "lower_mark_eV": -3.0, "upper_mark_eV": -0.8}}, "shares_within_0.3_eV_of_the_valence_band_top_percent": {"Se 4p": 56, "Ce 4f": 25, "I 5p": 12, "Ce 5d": 6, "the rest": 1}, "shares_within_0.3_eV_of_the_conduction_band_bottom_percent": {"Ce 4f": 95, "Se 4p": 2, "I 5p": 2, "Ce 5d": 1}, "shares_of_the_highest_filled_state_percent": {"Se 4p": 52, "Ce 4f": 34, "I 5p": 9, "Ce 5d": 3, "the rest": 1}, "shares_of_the_lowest_empty_state_percent": {"Ce 4f": 98, "Ce 5d": 1}}, "ground_state": {"method": "r²SCAN+rVV10", "program": "our DFT code", "energy_above_hull_meV_per_atom": 39, "magnetic_order": "none"}, "notes_on_the_results": {"notes": ["Part of Ce 5d lies far down, among the s bands, which pull its lower mark down to −11.5 eV, and can pull its centre too, which comes out at −3.06 eV, so neither is given as a value.", "The remaining notes are on the crystal's structure and ground state.", "The crystal's relaxation moved far from the starting structure.", "At its size, the gap in r²SCAN+rVV10 is typically 20 to 40% too narrow, by our tests, and can be under half the real one.", "Its Ce comes out tetravalent, with no moment, which is doubtful in a compound without N, O, F or Cl: in our tests Ce was trivalent in all 30 such compounds that had a gap and a measured structure, though most of their formulas ask for that. So the real crystal, if it exists, may have moments on Ce, and then a narrower gap or none, whatever the method's usual error."]}, "run_times": {"this_property": ["Our DFT code, r²SCAN+rVV10 single point with density of states (10 atoms, 100 k-points, 648-point k-mesh for the density of states): 84 s on 16 vCPUs (Intel Xeon)."]}}